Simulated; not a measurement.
{"formula": "BaCu3Sb2", "space_group": "C2/m", "property": "Mössbauer parameters", "of": {"nucleus": "121Sb"}, "method": {"name": "r²SCAN", "program": "dft", "known_error": "In our tests its isomer shifts missed 16 measured ones by 0.5 mm/s on average, and its quadrupole couplings missed 83 measured ones of various elements, three of them Sb's, by 10% in the median."}, "notes": ["The parameters are for atoms at rest. Velocities are for the γ ray of 37.13 keV. The coupling is eQVzz, for the ground level's tabulated quadrupole moment Q of −543 mb (Stone, IAEA, INDC(NDS)-0833, 2021). A site's number counts its element's sites in the structure's order.", "The isomer shift is against InSb, from the density at the nucleus by a straight line that is fitted to the measured shifts of 16 sites. In our tests that line put InSb itself at +0.47 mm/s, and not at zero. How well it ranks similar crystals hasn't been tested.", "Spin–orbit coupling is left out, which can move the gradients at and beside Sb. In our tests it moved some heavy elements' by next to nothing, and Bi's in Bi₂Se₃ by over half."], "structure": {"cell": {"a": 16.476, "b": 4.359, "c": 8.171, "beta": 113.54}, "sites": [["Ba", "4i", 0.1463, 0, 0.0734], ["Cu", "4i", 0.0316, 0, 0.3897], ["Cu", "4i", 0.3049, 0, 0.5337], ["Cu", "4i", 0.4181, 0, 0.3981], ["Sb", "4i", 0.1866, 0, 0.6694], ["Sb", "4i", 0.4768, 0, 0.7808]], "relaxed_in": "r²SCAN", "starting_structure": "a calculated one from the Alexandria database"}, "values": {"sites": {"Sb1": {"isomer_shift_mm_per_s": 1.17, "quadrupole_coupling_mm_per_s": 4.16, "Vzz_1e21_V_per_m2": -9.48, "asymmetry": 0.13, "Vzz_axis": "at 56° to its shortest bond (to Cu)"}, "Sb2": {"isomer_shift_mm_per_s": 0.59, "quadrupole_coupling_mm_per_s": -9.49, "Vzz_1e21_V_per_m2": 21.6, "asymmetry": 0.09, "Vzz_axis": "at 59° to its shortest bond (to Cu)"}}, "mean_isomer_shift_mm_per_s": 0.88}, "ground_state": {"method": "r²SCAN", "program": "dft", "energy_above_hull_meV_per_atom": 44, "magnetic_order": "none"}, "notes_on_the_results": {"notes": ["By Löwdin's projections, Sb1's valence shell holds 1.61 s and 4.01 p electrons, of which the p orbital along the axis of Vzz holds 1.39 electrons, and the two across it 1.31 each on average; Sb2's valence shell holds 1.62 s and 3.91 p electrons, of which the p orbital along the axis of Vzz holds 1.17 electrons, and the two across it 1.37 each on average. These counts move charge from anions to cations, so they compare only between sites with like neighbours, and to about 0.03 electron. In our tests such counts followed large changes of a gradient, but not always those of about 10%. In a few test crystals an s electron was worth about −19 mm/s of shift, and a p electron +1."]}, "run_times": {"this_property": ["r²SCAN single point with electric field gradients, 2 runs (12 atoms): 30 s (384 k-points) and 40 s (864 k-points) on 16 vCPUs.", "r²SCAN single point (12 atoms, 384 k-points): 31 s on 16 vCPUs (AMD EPYC).", "Together these used 27 vCPU-minutes."]}}